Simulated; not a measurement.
{"fragment": "CH3C(CH2)NH2", "formula": "C3H7N", "face": "NiAl(100)", "about": "Part of a network of reactions for the thermal atomic layer deposition of NiAl on itself. The slab was cut from the crystal at rev-vdW-DF2's lattice (a = 2.881 Å), and is 8.6 Å thick, with its lowest 57% of atoms held and Al outermost. In rev-vdW-DF2 its surface energy is 26% above that of the lowest face that was tried, (110), at chemical potentials midway between those of the film's equilibria with its two neighbouring solids. In rev-vdW-DF2's tests of this slab with Cl, CO and an adatom, a finer k-mesh than the energies' moved an energy of adsorption by up to 0.02 eV (1.4%), a wider cell (where the site was the same) by 0.007 eV (0.4%), and more held layers by 0.03 eV (1.9%), where the percentages are of those energies' mean size.", "method": "Plane-wave PAW DFT. rev-vdW-DF2 made the structures and vibrations, from starts that learned potentials proposed, and r²SCAN+rVV10, optB88-vdW and RPBE are single points on those structures. optB88-vdW is close kin to rev-vdW-DF2, so their agreement shows little, and RPBE has no dispersion, so it binds large fragments too weakly. A star marks what is adsorbed. Each fragment is alone in its cell on a clean face, where a film that grows is crowded and rough. Energies are electronic, with no zero-point energy unless they say so. The slab is Al48Ni36, with its lowest 48 atoms held, in a cell of 1.00 nm² by 25 Å, with a dipole correction. Its k-mesh is 2×2 shifted for structures and 3×3 shifted for energies, which are extrapolated from a Gaussian smearing of 0.2 eV. Each energy had a search for lower electronic states. rev-vdW-DF2's also tested for a magnet, and the other methods have spin only where it found one. Free molecules and solids were relaxed in rev-vdW-DF2 too, in cells and meshes of their own, and each method has one cutoff for them and the slab. Atoms count as bonded within 1.22 times the sum of their covalent radii plus 0.1 Å, and hollows of different stacking aren't told apart. Wavenumbers are with the slab held still, so by the reduced mass the stretch of a bond to one of its atoms is too low, by up to about half where that atom is much the lighter.", "search": "The learned potential PET-MAD relaxed 112 starts, which were made by docking it at random sites. It then tried 64 changes to the lowest. Another learned potential relaxed 144 more starts. DFT relaxed 2 of the proposed structures.", "known_errors": ["Against 9 binding energies of H, O and small molecules on Ru, Rh and Ir, derived from measurements, the mean absolute error was 0.33 eV (29% of the mean size) in rev-vdW-DF2, 0.49 (43%) in r²SCAN+rVV10, 0.33 (29%) in optB88-vdW and 0.29 (25%) in RPBE. In rev-vdW-DF2, all of them were too strong. RPBE's error is mostly that of NH₃ and two alkanes, which it binds too weakly or not at all. In rev-vdW-DF2, 7 differences between them of over 0.2 eV (0.61 on average) were 25% off, and 100% had the right sign. So rev-vdW-DF2 missed our pass mark (0.2 eV and 25%, with differences under 50% off and 85% right in sign). Trends between faces are barely tested. No measured case had a halogen, a precursor or a large ligand, or was on Mo or a compound.", "A random 75 early fragments were searched again, about three times as hard and from another seed. In rev-vdW-DF2 that found a state over 0.1 eV lower (3% of a mean formation energy) in 6 of them, by at most 0.8 eV. The larger ones among them had had about 50 to 65 starts on PET-MAD, where later ones have 112."], "adsorption_energy_eV": {"reaction": "CH3C(CH2)NH2(g) → CH3C(CH2)NH2*", "rev-vdW-DF2": -2.58, "r²SCAN+rVV10": -2.78, "optB88-vdW": -2.64, "RPBE": -1.59, "range": "1.19 eV, 50% of their mean size (0.20 eV without RPBE)", "signs": "agree"}, "formation_energy_eV": {"reaction": "3 CH4(g) + NH3(g) → CH3C(CH2)NH2* + 4 H2(g)", "rev-vdW-DF2": 0.66, "r²SCAN+rVV10": 0.86, "optB88-vdW": 0.57, "RPBE": 2.06, "range": "1.49 eV, 144% of their mean size (0.29 eV without RPBE)", "signs": "agree"}, "desorption": {"about": "Whole, by detailed balance with an ideal gas, assuming that every collision sticks with no barrier, on 15 sites a nm². It may react sooner. The adsorbate's atoms vibrate harmonically on a rigid slab, with imaginary modes and those under 50 cm⁻¹ raised to that, which understates the entropy of what is loosely bound.", "°C": [200, 300, 400], "rev-vdW-DF2_zero_point_change_on_adsorbing_eV": 0.03, "free_energy_of_adsorption_at_10_Pa_eV": {"rev-vdW-DF2": [-1.15, -0.85, -0.56], "r²SCAN+rVV10": [-1.35, -1.06, -0.76], "optB88-vdW": [-1.21, -0.92, -0.62], "RPBE": [-0.15, 0.14, 0.44]}, "log10_rate_constant_per_s": {"rev-vdW-DF2": [-8.2, -3.5, -0.2], "r²SCAN+rVV10": [-10.4, -5.3, -1.8], "optB88-vdW": [-8.9, -4.1, -0.7], "RPBE": [2.4, 5.2, 7.2], "range": [12.8, 10.5, 9.0], "range_without_RPBE": [2.2, 1.8, 1.6]}}, "in_rev-vdW-DF2": {"bonded": "C to 1 Al (×2); N to 1 Al", "bonds_to_the_slab_Å": {"C1–Al(s)": [2.04], "C4–Al(s)": [2.06], "N9–Al(s)": [2.03]}, "own_bonds_Å": {"C1–C4": 1.55, "C4–C5": 1.52, "C4–N9": 1.54}, "bader_charge_e": -1.49, "bader_charges_e": {"C1": -0.64, "C4": -0.3, "C5": 0.02, "N9": -1.2}, "work_function_eV": {"clean": 4.22, "with_it": 3.7}, "largest_move_of_a_slab_atom_Å": 0.17, "wavenumbers_cm-1": "123 135 151 204 278 341 352 403 494 566 580 602 763 880 980 1015 1027 1048 1124 1158 1218 1351 1367 1429 1432 1532 2857 2876 2938 2941 2991 3239 3320", "poses_and_their_eV_above_it_on_the_structures_mesh": [["C to 1 Al (×2); N to 1 Al", 0.0], ["C to 1 Al (×2); N to 1 Al", 0.41]], "structure_Å": "C1 0.00 0.00 2.01; H2 -0.70 0.66 2.55; H3 0.93 -0.01 2.61; C4 -0.65 -1.40 1.93; C5 -1.55 -1.68 3.13; H6 -2.00 -2.69 3.07; H7 -2.38 -0.96 3.15; H8 -1.01 -1.59 4.08; N9 0.45 -2.49 1.92; H10 0.04 -3.33 2.34; H11 1.23 -2.21 2.53; Al(s) 0.23 0.80 0.14; Al(s) -1.47 -1.50 0.05; Al(s) 0.97 -3.00 0.02"}, "run_times": ["a search for a fragment's poses with the learned potential PET-MAD (95 atoms): 510 s on 16 vCPUs (AMD EPYC).", "relaxations with a learned potential, and not DFT (95 atoms): 8 s on one shared H100.", "rev-vdW-DF2 relaxation of a slab, 3 runs (84 to 95 atoms): 50 to 89 s each on 16 vCPUs (AMD EPYC, Intel Xeon).", "rev-vdW-DF2 single point on a slab, with a search for lower electronic states, 3 runs (84 to 95 atoms): 25 to 516 s each on 16 vCPUs (AMD EPYC, Intel Xeon).", "r²SCAN+rVV10 single point on a slab, with a search for lower electronic states, 2 runs (84 to 95 atoms): 124 to 214 s each on 16 vCPUs (AMD EPYC, Intel Xeon).", "optB88-vdW single point on a slab, with a search for lower electronic states, 2 runs (84 to 95 atoms): 37 to 96 s each on 16 vCPUs (AMD EPYC, Intel Xeon).", "RPBE single point on a slab, with a search for lower electronic states, 2 runs (84 to 95 atoms): 33 to 58 s each on 16 vCPUs (AMD EPYC, Intel Xeon).", "rev-vdW-DF2 force constants of an adsorbate by finite differences in the DFT code, 2 runs (95 atoms): 347 to 890 s each on 16 vCPUs (AMD EPYC, Intel Xeon)."]}